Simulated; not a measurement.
{"formula": "C13H18N4O2", "space_group": "P-1", "property": "relaxed structure and formation energy", "method": {"name": "r²SCAN+rVV10", "program": "dft", "known_error": "On molecular and organic crystals with hydrogen in our tests, none with a Hubbard U, it put 14 formation energies 0.1 eV per atom below their measured enthalpies, and made volumes 5% too small, on average. Its competing phases and elements may have used any of our builds. Put on one zero, their energies agreed within 0.13 meV per atom in nine of ten, but about one magnetic run in fifty ended in another state."}, "notes": ["The hull is built from a list of measured and predicted phases of these elements, in the same method. Most of those were relaxed by a learned potential and then loosely by DFT, which in a few left the potential's cell as it was.", "The formation energy leaves out zero-point energy, which matters with so much hydrogen.", "The cohesive energy is relative to free atoms, and not to free molecules.", "An organic compound can lie far above the hull and still keep, since its bonds change only over high barriers.", "The groups are judged by their atoms' distances, and leave out bonds to metals.", "A label such as C1 counts that element's sites, in the structure's order.", "The formation energy is relative to graphite, H₂ molecules, O₂ molecules and N₂ molecules.", "Our list of phases has no other structure of this formula, so none was compared.", "In a crystal of molecules, the gap in r²SCAN+rVV10 was typically 35 to 45% narrower than by G₀W₀ in our tests."], "structure": {"cell": {"a": 7.64, "b": 9.395, "c": 9.617, "alpha": 71.02, "beta": 76.61, "gamma": 75.51}, "sites": [["C", "2i", 0.0225, 0.0774, 0.2877], ["C", "2i", 0.0069, 0.3119, 0.6255], ["C", "2i", 0.1107, 0.7074, 0.236], ["C", "2i", 0.1772, 0.2304, 0.6582], ["C", "2i", 0.2226, 0.0337, 0.3007], ["C", "2i", 0.2234, 0.7151, 0.6989], ["C", "2i", 0.2317, 0.421, 1.0116], ["C", "2i", 0.2775, 0.5549, 0.6792], ["C", "2i", 0.2916, 0.0662, 0.8948], ["C", "2i", 0.306, 0.651, 0.2036], ["C", "2i", 0.3566, 0.2057, 0.5609], ["C", "2i", 0.4086, 0.4028, 0.9097], ["C", "2i", 0.4181, 0.6723, 0.0625], ["H", "2i", -0.0017, 0.0849, 0.1777], ["H", "2i", 0.0257, 0.6247, 0.4835], ["H", "2i", 0.0563, 1.0032, 0.6289], ["H", "2i", 0.1389, 0.3553, 0.9996], ["H", "2i", 0.1576, 0.5004, 0.7162], ["H", "2i", 0.1623, 0.5409, 0.991], ["H", "2i", 0.2438, 0.0264, 0.4114], ["H", "2i", 0.2213, -0.0045, 0.9952], ["H", "2i", 0.2774, 0.9215, 0.2813], ["H", "2i", 0.2552, 0.3812, 0.1266], ["H", "2i", 0.3002, 0.1162, 0.2186], ["H", "2i", 0.324, 0.5632, 0.5605], ["H", "2i", 0.3443, 0.2652, 0.4449], ["H", "2i", 0.3737, 0.1299, 0.923], ["H", "2i", 0.3809, -0.008, 0.8302], ["H", "2i", 0.3778, 0.7299, 0.9548], ["H", "2i", 0.4086, 0.0835, 0.5719], ["H", "2i", 0.4595, 0.2494, 0.5895], ["O", "2i", 0.0469, 0.7715, 0.6888], ["O", "2i", 0.3257, 0.7826, 0.7205], ["N", "2i", 0.0193, 0.7951, 0.1244], ["N", "2i", 0.1547, 0.1685, 0.8083], ["N", "2i", 0.4033, 0.5687, 0.3126], ["N", "2i", 0.4231, 0.4619, 0.7592]], "relaxed_in": "r²SCAN+rVV10", "before_relaxation": {"source": "a measured one from the Crystallography Open Database", "space_group": "P-1", "cell": {"a": 7.616, "b": 9.733, "c": 9.902, "alpha": 73.55, "beta": 77.89, "gamma": 76.57}, "sites": [["C", "2i", 0.006, 0.0948, 0.2759], ["C", "2i", 0.0148, 0.3077, 0.629], ["C", "2i", 0.1059, 0.7106, 0.2409], ["C", "2i", 0.1816, 0.2279, 0.6607], ["C", "2i", 0.1996, 0.0464, 0.3029], ["C", "2i", 0.2362, 0.7053, 0.7062], ["C", "2i", 0.2373, 0.4204, 0.9942], ["C", "2i", 0.2868, 0.5545, 0.6771], ["C", "2i", 0.2899, 0.0655, 0.8869], ["C", "2i", 0.3008, 0.6531, 0.21], ["C", "2i", 0.3624, 0.2044, 0.5684], ["C", "2i", 0.4151, 0.4015, 0.8973], ["C", "2i", 0.4147, 0.6735, 0.0767], ["H", "2i", 0, 0.1007, 0.1775], ["H", "2i", 0.0129, 0.6376, 0.46], ["H", "2i", 0.0682, 0.9744, 0.663], ["H", "2i", 0.1544, 0.3719, 0.9724], ["H", "2i", 0.1796, 0.5092, 0.7047], ["H", "2i", 0.1864, 0.5224, 0.9812], ["H", "2i", 0.2032, 0.0357, 0.4017], ["H", "2i", 0.2274, 0.0105, 0.9724], ["H", "2i", 0.2492, 0.9547, 0.279], ["H", "2i", 0.2569, 0.3791, 0.0913], ["H", "2i", 0.2705, 0.1179, 0.2453], ["H", "2i", 0.3266, 0.564, 0.5757], ["H", "2i", 0.3519, 0.2589, 0.4722], ["H", "2i", 0.3641, 0.1194, 0.9115], ["H", "2i", 0.3662, 0.0001, 0.8327], ["H", "2i", 0.3811, 0.7269, 0.989], ["H", "2i", 0.4008, 0.1026, 0.5712], ["H", "2i", 0.4509, 0.2368, 0.6026], ["O", "2i", 0.0617, 0.762, 0.6938], ["O", "2i", 0.34, 0.7653, 0.735], ["N", "2i", 0.0179, 0.798, 0.134], ["N", "2i", 0.1569, 0.1659, 0.8025], ["N", "2i", 0.3955, 0.5694, 0.3143], ["N", "2i", 0.4306, 0.4617, 0.754]]}}, "values": {"formation_energy_eV_per_atom": -0.162, "energy_above_hull_meV_per_atom": 189, "cohesive_energy_eV_per_atom": 4.68, "band_gap_eV": 3.95, "gap_is_direct": true, "least_direct_gap_eV": 3.95, "density_g_per_cm3": 1.4, "volume_Å3_per_atom": 8.43, "magnetic_order": "none", "covalent_groups_of_non_metals_per_formula_unit": {"C13H18N4O2": 1}, "dimensions_of_bonding": 0, "is_polar": false, "nearest_neighbours_Å": {"C–H": 1.08, "C–O": 1.21, "C–N": 1.34, "N–N": 1.35}, "neighbours": {"C1": "2 H at 1.09 Å (108° apart), 1 O at 1.46 Å and 1 C at 1.50 Å (O–C–C 108°)", "C2 and C13": "1 H at 1.08 Å and 2 C at 1.38 to 1.41 Å (C–C–C 105°)", "C3, C4, C10 and C12": "1 N at 1.34 to 1.36 Å and 2 C at 1.38 to 1.48 Å", "C5, C7 and C11": "3 H at 1.09 to 1.10 Å and 1 C at 1.48 to 1.50 Å", "C6": "2 O at 1.21 and 1.33 Å (125° apart) and 1 C at 1.52 Å", "C8": "2 H at 1.09 and 1.10 Å (108° apart), 1 N at 1.44 Å and 1 C at 1.52 Å (N–C–C 112°)", "C9": "3 H at 1.09 Å and 1 N at 1.45 Å", "H1, H2, H3, H4, H5, H6, H7, H8, H9, H10, H11, H12, H13, H14, H15, H16, H17 and H18": "1 C at 1.08 to 1.10 Å", "O1": "2 C at 1.33 and 1.46 Å (115° apart)", "O2": "1 C at 1.21 Å", "N1 and N3": "1 C at 1.34 Å and 1 N at 1.35 Å (C–N–N 104 to 105°)", "N2 and N4": "1 N at 1.35 Å and 2 C at 1.36 to 1.45 Å"}, "lowest_mixture_of_other_formulas": [{"formula": "NH3·H2O", "space_group": "Pbca", "share_of_atoms": 0.378, "formation_energy_eV_per_atom": -0.675}, {"formula": "C", "share_of_atoms": 0.338}, {"formula": "NH3", "space_group": "P2_13", "share_of_atoms": 0.216, "formation_energy_eV_per_atom": -0.365, "structure_is_from": "the Materials Project"}, {"formula": "CH4", "space_group": "I-43m", "share_of_atoms": 0.068, "formation_energy_eV_per_atom": -0.258, "structure_is_from": "the Materials Project"}], "energy_above_that_mixture_meV_per_atom": 189}, "measured": ["Measured at 173 K: a = 7.616 Å, b = 9.733 Å, c = 9.902 Å, α = 73.55°, β = 77.89° and γ = 76.57° (Attayibat et al., Acta Crystallographica E, 2006; COD 2208251). The relaxed volume is 7.8% smaller. In the measured cell, the relaxed fractional coordinates put every atom but H within 0.22 Å of its measured place, and every H within 0.39 Å. A measured place of H is often rough, above all where it was found with X-rays, which hardly see H and put it too near the atom that it is bonded to."], "notes_on_the_results": {"notes": ["DFT reaches this structure both by itself and after a learned potential has taken the relaxation's first steps. No distortion of lower symmetry was looked for, except any that an order of spins or orbitals brings, so the crystal may be unstable against one.", "Its volume ends 8% smaller than in the measured structure from which it began. The calculation leaves out thermal and zero-point expansion.", "The strongest bonds, judged by their lengths, form separate C₁₃H₁₈O₂N₄ groups, and the shortest contact between those is H–H at 2.22 Å. Between atoms other than H it is C–O at 3.18 Å.", "No moments survive from a start with parallel spins.", "The band gap is direct, at the zone-boundary point k = (0.5, 0, 0.5). The valence bands are as high at the zone-boundary point k = (0.5, 0.5, 0), to within 0.01 eV. Here k is in the reciprocal axes of the conventional cell."]}, "run_times": {"relaxation_and_ground_state": ["The learned potential PET-MAD, first guess at the structure, which DFT may not use (74 atoms): 38 s on 4 vCPUs (Intel Xeon).", "r²SCAN+rVV10 single point, 2 runs (74 atoms, 18 k-points, spin-polarised): 11 to 24 s each on 16 vCPUs.", "r²SCAN+rVV10 relaxation, 5 runs (74 atoms): from 9 s (12 k-points, 2 steps) to 36 s (12 k-points, 16 steps) on 16 vCPUs (AMD EPYC), summing to 1.8 min.", "r²SCAN+rVV10 single point with band energies, 3 runs (74 atoms, 18 k-points): from 8 s (bands at 15 k-points) to 42 s (bands at 68 k-points) on 16 vCPUs, summing to 87 s.", "Together these used 63 vCPU-minutes."]}}